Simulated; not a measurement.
{"formula": "Y2ScMgO", "space_group": "P4/mmm", "property": "electric field gradients and quadrupole couplings", "method": {"name": "r²SCAN", "program": "dft", "known_error": "In our tests on 74 crystals, 83 quadrupole couplings of various elements lay typically 10% from the measured ones, and within 25% four times in five, though small ones can be far off."}, "notes": ["The gradients are for atoms at rest. Vzz is the tensor's principal value of largest size. A coupling is the size of eQVzz/h, for the isotope's tabulated quadrupole moment Q (Stone, IAEA, INDC(NDS)-0833, 2021)."], "caution": "Some of these results are doubtful; see the notes after them.", "values": {"sites": {"Y": {"Vzz_1e21_V_per_m2": -0.38, "asymmetry": 0.89}, "Sc": {"Vzz_1e21_V_per_m2": -3.35, "asymmetry": 0.0, "Vzz_axis": "along c (towards a neighbouring O)", "isotope": "45Sc", "quadrupole_coupling_size_MHz": 17.8, "highest_NQR_line_MHz": 3.82}, "Mg": {"Vzz_1e21_V_per_m2": -0.19, "asymmetry": 0.0, "isotope": "25Mg", "quadrupole_coupling_size_MHz": 0.915, "highest_NQR_line_MHz": 0.274}, "O": {"Vzz_1e21_V_per_m2": -0.53, "asymmetry": 0.0, "isotope": "17O", "quadrupole_coupling_size_MHz": 0.33, "highest_NQR_line_MHz": 0.099}}}, "structure": {"cell": {"a": 4.87, "c": 4.442}, "sites": [["Y", "2e", 0, 0.5, 0.5], ["Sc", "1a", 0, 0, 0], ["Mg", "1c", 0.5, 0.5, 0], ["O", "1b", 0, 0, 0.5]], "relaxed_in": "r²SCAN", "starting_structure": "a calculated one from the Alexandria database"}, "ground_state": {"method": "r²SCAN", "program": "dft", "energy_above_hull_meV_per_atom": 35, "magnetic_order": "none"}, "notes_on_the_results": {"notes": ["At Y, Mg and O, a coarser mesh of k-points may change the gradient by up to a quarter, or by 0.04 × 10²¹ V/m² where it is small.", "Where the asymmetry is near 1, Vzz's sign and axis say little."]}, "run_times": {"this_property": ["r²SCAN single point with electric field gradients, 2 runs (5 atoms): 12 s (1,764 k-points) and 23 s (3,744 k-points) on 4 vCPUs (AMD EPYC)."]}}